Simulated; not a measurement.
{"formula": "HfSiO4", "space_group": "I4_1/amd", "property": "a dopant's or impurity's charge states, levels and formation energy", "of": {"defect": "Er on Hf's site"}, "series": ["Guests on Hf's site in HfSiO4 (I4_1/amd)", "Er on Hf's site in different crystals"], "results": {"r²SCAN": {"method": {"name": "r²SCAN supercell at one k-point, searched from several starting structures in PBEsol, corrected for its size, and set against HSE06's band edges, with the energies of the states that are stable or nearly so from a larger supercell of 252 atoms, with the 4f electrons of Er held in the core, as many as Er³⁺ has", "program": "VASP 6.6.1 for the supercells and the alignment of the band edges, and our DFT code for the host's permittivities, gap in HSE06 and competing phases, with our own scripts for the search, the relaxations and the size correction", "known_error": "As it's run here, 23 levels of single acceptors were 0.20 eV from measured ones on average, or 48% of their mean depth, and mostly too deep. It gave no value for 1 more, which may be the harder ones. The tests of the method as it's run here weren't blind: the calculation, and our rules for which values count, were refined after results on those cases had been seen, though nothing was fitted to them. With earlier builds and no larger supercell, a blind test missed our pass mark on 15 acceptors, whose depths were 0.20 eV from measured ones on average (75% of the mean depth), and mostly too large. Any level at which the 4f shell of Er gains or loses an electron is missing, and so is any charge that needs one. Localised holes have come out as much as 0.8 eV too deep, which for Zn in Ga₂O₃ was 108% of the measured depth. Formation energies were checked only for 8 interstitial 3d metals in Si, and were 0.43 eV (16%) from measured ones on average, and mostly too low.", "formation_energies": "They are VASP's, all raised by 0.21 eV, which is our DFT code's difference from it on single points at a charge of −1, each with its own elements. That is because VASP's PAW files here are lighter."}, "values": {"host_band_gap_in_HSE06_eV": 7.25, "stable_charges": [0, -1], "further_charges_may_be_stable": true, "transition_levels": [{"charges": "0/-1", "rests_on": "the carrier's orbital in the distorted cell without it, which avoids self-interaction", "above_valence_band_eV": 0.88, "below_conduction_band_eV": 6.36, "kind": "hole localised at the defect"}], "formation_energy_with_fermi_level_at_valence_band_top_eV": {"+1": 2.46, "0": 2.1, "-1": 2.98}, "formation_energy_with_fermi_level_in_mid_gap_eV": -0.65, "growth_for_these_energies": {"favours_the_defect": "most", "chemical_potentials_from_elements_at_0_K_eV": {"Er": -8.44, "Hf": -9.45}, "in_equilibrium_with": ["O₂ gas at 1000 K and 1 bar", "solid Er₂Si₂O₇ from the Materials Project"]}, "unpaired_electrons_outside_4f_shells": {"0": 1, "-1": 0}, "capture_of_a_carrier": {"charge_before": 0, "captures": "electron", "zero_phonon_line_eV": 6.36, "relaxation_energy_eV": 1.08, "mean_phonon_energy_meV": 74, "huang_rhys_factor": 14.6, "classical_barrier_to_nonradiative_capture_eV": 6.5, "emission_peak_if_radiative_eV": 5.29, "emission_width_at_300_K_eV": 0.7}}, "bader_charges": {"method": "Bader's partition of r²SCAN's density in our DFT code, on VASP's structures and spins, in units of e. They are usually much smaller than formal charges.", "by_the_cell's_charge": {"−1": {"guest": 2.27, "atom_that_it_replaces": 2.81, "nearest_neighbours": [{"element": "O", "count": 8, "mean_charge": -1.55, "in_the_perfect_crystal": -1.53}]}}}, "second_code": {"method": "Our DFT code repeated the stable states in r²SCAN as single points on VASP's structures and spins, with its own PAW files and its own energies of the elements. It then searched each for a lower electronic state, with the spin free and the atoms held. The structures, the band edges, any change in a larger supercell and any hydrogen-like estimate are taken from the first calculation, so those aren't checked. For a localised carrier only the closed shell at its structure was repeated, since its energy is taken from that.", "levels_above_valence_band": {"(0/−1)": {"VASP_eV": 0.88, "dft_eV": 0.88, "difference_as_percent_of_the_gap": 0.0}}, "formation_energy_from_the_elements_in_mid_gap": {"VASP_eV": 0.15, "dft_eV": 0.36, "difference_as_percent": 139.5}, "search_by_charge": {"−1": "It found no state more than 0.05 eV lower."}}}, "HSE06": {"method": {"name": "HSE06 supercell at one k-point, with the atoms relaxed from where r²SCAN left them after a search in PBEsol, and corrected for its size, with r²SCAN's changes of energy in a larger supercell of 252 atoms, with the 4f electrons of Er held in the core, as many as Er³⁺ has", "program": "Our DFT code, after the semilocal runs in VASP 6.6.1, with our own scripts for the search, the relaxations and the size correction", "known_error": "As it's run here, 22 levels of single acceptors were 0.12 eV from measured ones on average, or 29% of their mean depth. It gave no value for 2 more, which may be the harder ones. The tests of the method as it's run here weren't blind: the calculation, and our rules for which values count, were refined after results on those cases had been seen, though nothing was fitted to them. Any level at which the 4f shell of Er gains or loses an electron is missing, and so is any charge that needs one. It usually binds a localised hole less deeply than the study in r²SCAN does."}, "values": {"host_band_gap_eV": 7.25, "stable_charges": [1, -1], "further_charges_may_be_stable": true, "transition_levels": [{"charges": "+1/-1", "above_valence_band_eV": 0.38, "below_conduction_band_eV": 6.87}]}}, "DD-RSH-CAM": {"method": {"name": "DD-RSH-CAM supercell at one k-point, with the atoms relaxed from where r²SCAN left them after a search in PBEsol, and corrected for its size, with r²SCAN's changes of energy in a larger supercell of 252 atoms, with the 4f electrons of Er held in the core, as many as Er³⁺ has", "program": "Our DFT code, after the semilocal runs in VASP 6.6.1, with our own scripts for the search, the relaxations and the size correction", "known_error": "As it's run here, 20 levels of single acceptors were 0.53 eV from measured ones on average, or 122% of their mean depth, and mostly too deep. We count that as a miss. It gave no value for 4 more, which may be the harder ones. The tests of the method as it's run here weren't blind: the calculation, and our rules for which values count, were refined after results on those cases had been seen, though nothing was fitted to them. Any level at which the 4f shell of Er gains or loses an electron is missing, and so is any charge that needs one. Localised holes have come out over 1 eV too deep, which for Li in MgO is over 150% of the measured depth."}, "values": {"host_band_gap_eV": 8.89, "stable_charges": [1, 0, -1], "further_charges_may_be_stable": true, "transition_levels": [{"charges": "+1/0", "above_valence_band_eV": 1.36, "below_conduction_band_eV": 7.53}, {"charges": "0/-1", "above_valence_band_eV": 1.48, "below_conduction_band_eV": 7.41}], "capture_of_a_carrier": {"charge_before": 0, "captures": "electron", "zero_phonon_line_eV": 7.41, "relaxation_energy_eV": 1.46, "mean_phonon_energy_meV": 77, "huang_rhys_factor": 19.0, "classical_barrier_to_nonradiative_capture_eV": 6.06, "emission_peak_if_radiative_eV": 5.95, "emission_width_at_300_K_eV": 0.83}}}}, "formation_energy_from_the_elements_in_mid_gap": {"about": "The guest comes from its element at 0 K, and any atom that it replaces returns to its own, so no compound limits their chemical potentials. The Fermi level is in the middle of HSE06's gap, and each method has its own lowest charge there. The elements have r²SCAN's structures and magnetic orders in each method, but for weak moments and moves worth under 0.05 eV, and any change that r²SCAN found in a larger supercell is added in each. Unless it's noted otherwise, the r²SCAN and rev-vdW-DF2 values are VASP's, shifted by our DFT code's difference from it on single points in r²SCAN. The HSE06 value comes from the same code and supercells as its levels, with no dispersion forces. The rev-vdW-DF2 value comes from single points in VASP on r²SCAN's structures and spins, at each charge within 0.5 eV of the lowest in r²SCAN. HSE06's and rev-vdW-DF2's formation energies haven't been checked against measurements. HSE06's value rests on elemental Hf, and a hybrid is poorly suited to a metal with partly filled d bands. The shift of VASP's values is 0.21 eV upwards. The 4f electrons of Er are held in the core, in the metal too, which may move all these values alike by some tenths of an eV.", "r²SCAN": {"program": "VASP, shifted towards our DFT code", "charge": -1, "energy_eV": 0.36}, "HSE06": {"program": "our DFT code", "charge": -1, "energy_eV": 0.42, "by_charge_with_fermi_level_at_valence_band_top_eV": {"+1": 3.29, "−1": 4.04}}, "rev-vdW-DF2": {"program": "VASP, shifted towards our DFT code", "charge": -1, "energy_eV": 0.41}, "agreement": {"on_the_sign": "they agree", "spread_eV": 0.06, "spread_as_percent_of_the_mean_size": 15}}, "explaining_quantities": {"about": "These are for the first supercell, and the charges that came out stable, except those whose energy is only an estimate. Each functional relaxes from the last one's structure, and stops once it's predicted to gain under 8 meV more (16 in r²SCAN, after its first step), so distances may be a few hundredths of an Å off its own minimum, or still the last one's. One k-point can split bonds that should be equal, by as much as 6% for a soft centre in a narrow gap, and so a splitting of that size doesn't show a real distortion. A guest's move off its site may be false too. Orbitals are Kohn–Sham ones at the supercell's one k-point, which misses the band edges, and count from that functional's own valence-band top with no correction for the cell's charge, so they aren't transition levels. The nearest atoms needn't all be bonded.", "host_band_edges_on_r²SCAN's_structure_with_the_mean_potentials_aligned": {"r²SCAN": {"valence_band_top_eV": 0.0, "conduction_band_bottom_eV": 5.95}, "HSE06": {"valence_band_top_eV": -0.82, "conduction_band_bottom_eV": 6.43}}, "host_static_permittivity_in_r²SCAN_principal_values": [11.6, 11.6, 11.6], "r²SCAN": {"moments_and_shares": "within VASP's atomic spheres", "nearest_atoms_of_the_replaced_atom_Å": {"O": [2.11, 2.11, 2.11, 2.11, 2.26, 2.26, 2.26, 2.26]}, "by_charge": {"0": {"nearest_atoms_Å": {"O": [2.14, 2.2, 2.2, 2.3, 2.31, 2.36, 2.36, 2.39]}, "guest_off_its_site_Å": 0.1, "largest_move_of_a_host_atom_Å": 0.17, "percent_of_the_trapped_carrier_on_the_guest": 1}, "-1": {"no_atom_moved_in_this_functional": true, "nearest_atoms_Å": {"O": [2.2, 2.2, 2.2, 2.2, 2.37, 2.37, 2.37, 2.37]}, "guest_off_its_site_Å": 0.0, "largest_move_of_a_host_atom_Å": 0.11, "the_cell's_moment_μB": 0, "highest_filled_orbital": {"eV": 0.04, "percent_on_the_guest": 0}, "lowest_empty_orbital": {"eV": 5.97, "percent_on_the_guest": 0}}}}, "HSE06": {"moments_and_shares": "Hirshfeld's and Voronoi's, in our DFT code", "nearest_atoms_of_the_replaced_atom_Å": {"O": [2.26, 2.26, 2.26, 2.26]}, "by_charge": {"+1": {"nearest_atoms_Å": {"O": [2.15, 2.24, 2.26, 2.26, 2.34, 2.39, 2.48]}, "guest_off_its_site_Å": 0.22, "largest_move_of_a_host_atom_Å": 0.91, "the_cell's_moment_μB": 0, "highest_filled_orbital": {"eV": -0.02, "percent_on_the_guest": 0}, "lowest_empty_orbital": {"eV": 5.11, "percent_on_the_guest": 0}}, "-1": {"nearest_atoms_Å": {"O": [2.22, 2.22, 2.22, 2.22, 2.37, 2.37, 2.37, 2.37]}, "guest_off_its_site_Å": 0.0, "largest_move_of_a_host_atom_Å": 0.11, "the_cell's_moment_μB": 0, "highest_filled_orbital": {"eV": 0.01, "percent_on_the_guest": 0}, "lowest_empty_orbital": {"eV": 7.23, "percent_on_the_guest": 0}}}}, "DD-RSH-CAM": {"moments_and_shares": "Hirshfeld's and Voronoi's, in our DFT code", "nearest_atoms_of_the_replaced_atom_Å": {"O": [2.13, 2.13, 2.13, 2.13, 2.26, 2.26, 2.26, 2.26]}, "by_charge": {"+1": {"nearest_atoms_Å": {"O": [2.13, 2.16, 2.24, 2.26, 2.27, 2.34, 2.41, 2.48]}, "guest_off_its_site_Å": 0.22, "largest_move_of_a_host_atom_Å": 0.94, "the_cell's_moment_μB": 0, "highest_filled_orbital": {"eV": -0.02, "percent_on_the_guest": 0}, "lowest_empty_orbital": {"eV": 7.36, "percent_on_the_guest": 1}}, "0": {"nearest_atoms_Å": {"O": [2.15, 2.22, 2.22, 2.31, 2.32, 2.37, 2.37, 2.39]}, "guest_off_its_site_Å": 0.11, "largest_move_of_a_host_atom_Å": 0.21, "the_cell's_moment_μB": 1, "moment_on_the_guest_μB": 0.01, "highest_filled_orbital": {"eV": -0.03, "percent_on_the_guest": 0}, "lowest_empty_orbital": {"eV": 3.36, "percent_on_the_guest": 1}}, "-1": {"nearest_atoms_Å": {"O": [2.23, 2.23, 2.23, 2.23, 2.37, 2.37, 2.37, 2.37]}, "guest_off_its_site_Å": 0.0, "largest_move_of_a_host_atom_Å": 0.12, "the_cell's_moment_μB": 0, "highest_filled_orbital": {"eV": 0.02, "percent_on_the_guest": 0}, "lowest_empty_orbital": {"eV": 8.88, "percent_on_the_guest": 0}}}}}, "structure": {"host": {"relaxed_in": "r²SCAN", "relaxed_by": "our DFT code", "origin_choice": 2, "cell": {"a": 6.581, "c": 5.971}, "sites": [["Hf", "4a", 0, 0.75, 0.125], ["Si", "4b", 0, 0.25, 0.375], ["O", "16h", 0, 0.0654, 0.1948]], "starting_structure": "a measured one from the Crystallography Open Database"}, "defect_in_r²SCAN": {"supercell_vectors_Å": [[6.581, -6.581, 5.971], [6.581, 6.581, 5.971], [-6.581, -6.581, 5.971]], "the_16_nearest_atoms_from_the_guest_by_charge_Å": {"0": [["O", 0.0, -2.1, 0.39], ["O", 2.16, 0.12, -0.38], ["O", -2.16, 0.12, -0.38], ["O", 0.0, 2.25, 0.49], ["O", 0.0, -1.17, -2.0], ["O", 1.26, 0.1, 2.0], ["O", -1.25, 0.1, 2.0], ["O", 0.0, 1.36, -1.97], ["Si", 0.0, 0.11, -3.0], ["Si", 0.0, 0.1, 3.01], ["Hf", 0.0, -3.19, -1.49], ["Si", 0.0, -3.26, 1.51], ["Hf", 3.28, 0.1, 1.49], ["Hf", -3.28, 0.1, 1.49], ["Si", -3.33, 0.1, -1.49], ["Si", 3.33, 0.1, -1.49]], "-1": [["O", -2.16, 0.0, -0.39], ["O", 0.0, 2.16, 0.39], ["O", 0.0, -2.16, 0.39], ["O", 2.16, 0.0, -0.39], ["O", 0.0, 1.26, -2.0], ["O", 0.0, -1.26, -2.0], ["O", -1.26, 0.0, 2.0], ["O", 1.26, 0.0, 2.0], ["Si", 0.0, 0.0, 3.01], ["Si", 0.0, 0.0, -3.01], ["Hf", 0.0, -3.28, -1.49], ["Hf", -3.28, 0.0, 1.49], ["Hf", 0.0, 3.28, -1.49], ["Hf", 3.28, 0.0, 1.49], ["Si", 0.0, -3.33, 1.5], ["Si", 3.33, 0.0, -1.5]]}}}, "notes": {"on all the methods": ["Charges from +1 to −1 were calculated, in a supercell of 96 atoms whose images lie 11.1 Å apart. There, at one mean-value k-point, away from Γ, VASP relaxed 28 defect structures with PBEsol, and then, with r²SCAN, the best at each charge that the defect held. A relaxation stops, often at its first step in the second functional, once it is predicted to gain under 4 meV more in the first or 8 meV in the second (16 after its first step), and that gain is counted. One that runs out of steps may have up to 50 meV left. The size correction (after Kumagai and Oba) uses a static permittivity of 11.6. Of the structures in PBEsol, 16 began from random distortions, at charges of +1 and −1, and twelve of these came to no usable end. Where PBEsol left other forms near the best there, the lowest few were relaxed in r²SCAN too. That stage found no clearly lower state that is counted.", "The 4f electrons of Er are held in the core, so any band edge, level or trapping that they would bring is left out.", "Only the nearest neighbours are listed, so longer bonds may be left out.", "Every value leaves out spin–orbit coupling, which in r²SCAN hardly changes the host's gap.", "The host was relaxed with its symmetry kept. On a coarser k-mesh that both codes took, VASP's gap with the supercell's PAW files differs from our DFT code's in HSE06 by −0.108 eV (−1.5%), and in DD-RSH-CAM by −0.195 eV (−2.2%). The conduction-band bottom is set by our DFT code's gap, so depths below it from VASP's cells would change by as much against VASP's own.", "DD-RSH-CAM's share of exact exchange comes from the electronic permittivity in r²SCAN, and wasn't made self-consistent. Fitted to the screening in the random-phase approximation on r²SCAN's bands, its inverse range is 1.49 Å⁻¹.", "The search can still miss a lower structure. In 91 settled defects of a random sample, twelve further random starting structures at each charge that they held lowered the least energy at some Fermi level by over 0.1 eV in 11, in r²SCAN's first supercell. The median of those falls was 0.4 eV (17% of the gap), and the largest 1.9 eV. Counting unstable charges too, 27 of 424 states fell by over 0.1 eV. This record's values include no such further random structures.", "To scale any error here, 0.1 eV is 1.4% of this crystal's gap in HSE06. The tests and other runs of ours that the methods' notes cite mostly used earlier builds of the programs."], "on r²SCAN": ["Aligned by the mean electrostatic potential, HSE06's valence-band top lies 0.82 eV below r²SCAN's, and its conduction-band bottom 0.48 eV above r²SCAN's, whose gap is 5.95 eV with the supercell's settings. Unless it is said below, a deep level stays put while those edges move, so its depth changes by that edge's shift.", "With r²SCAN, VASP also relaxed the states that are stable or nearly so in a larger supercell, of 252 atoms whose images lie 14.5 Å apart, and corrected them likewise. That changed their energies by −0.03 eV at 0 with the hole trapped and −0.01 eV at −1. The results include those changes, while the structures and the relaxation that follows a capture are the first cell's. Any other charge takes the change of the nearest one that was repeated without a trapped carrier. Counting from the valence-band top, the first cell alone gave (0/−1) at 0.86 eV.", "At the level (0/−1) the hole is localised on a single O (one with 1 Er, 1 Hf and 1 Si neighbours). Its energy is taken from the orbital that it empties, in the distorted cell with that orbital filled, since r²SCAN would spread it out, and moves with the valence-band top from r²SCAN to HSE06. It isn't known whether the defect can turn positive, since no starting structure put a second hole into the first one's distortion.", "At a charge of 0 the defect has the localised hole. 72% of its orbital is on one O. The O's bond to Si, of 1.61 Å, lengthens by 0.07 Å, its bond to Hf, of 2.19 Å, lengthens by 0.16 Å, and its bond to Er, of 2.20 Å, lengthens by 0.10 Å.", "At a charge of 0 the defect can capture an electron from the conduction-band bottom, which frees 6.36 eV. The atoms then move, by 2.1 amu^½ Å in mass-weighted distance, and give 1.08 eV to phonons, so the emission peaks at 5.29 eV. Of that relaxation, 0.32 eV is the correction for the cell's size, mostly for the ions' polarisation beyond it. The motion and its forces are only those within the cell. By the forces that set off that motion, the phonons' mean energy is 74 meV, and so the Huang–Rhys factor is 15. That makes the band 0.66 eV wide at half its height in the cold, and 0.70 eV at 300 K. The two states' parabolas cross 6.5 eV up, which is the classical barrier to capture without light. Any error in HSE06's gap passes into these energies. Stiff modes rule the phonons' mean energy, so the Huang–Rhys factor is a lower bound. This isn't the light of a transition within Er's own d or f shells, which wasn't calculated. The electron is taken from its band's edge, though by this method it first traps itself in this crystal, by 0.55 eV, which would lower the zero-phonon line by as much. In our tests of an earlier version of this method in GaN, emission peaks were 0.15 to 0.9 eV too low, or 4 to 26% of its gap.", "By this method a hole also traps itself in the perfect crystal, by 0.36 eV, so no more than the rest of its depth binds it to the defect.", "O₂ is taken as no richer than at 1000 K and 1 bar, and all else is at 0 K. With the Fermi level less than 4.27 eV below the conduction-band bottom its energy is below zero, so it would form until it had pushed the Fermi level back.", "HSE06 often makes so wide a gap too narrow, by a few tenths of an eV or, in the widest, by over 2 eV, so levels may lie further from one edge or both than is given, and one just inside the true gap may be missed. The edges' error also passes into the formation energies of charged states, and of those with a shallow or localised carrier.", "The chemical potentials rest on energies at 0 K in r²SCAN, by our DFT code, of the elements, the host and any competing phases, each relaxed within its symmetry and searched for lower magnetic states in small cells. Those phases were picked from lists of known and predicted crystals by earlier calculations and learned potentials' estimates, so one may have been missed. Unmeasured cells that seem to be only the host with a little of the guest weren't counted.", "The formation energy depends only on the difference between the two chemical potentials, and other pairs may give the same.", "In our DFT code's runs too the 4f electrons of Er were held in the core, which can put a potential that is counted from the metal some tenths of an eV off."], "on HSE06": ["Our DFT code then relaxed the perfect cell and three of the defect's structures in HSE06, on the same lattice. The perfect cell's atoms moved by up to 0.01 Å, which gained 0.07 eV, and the defect's structures were given the same moves beforehand. The valence-band top and the gap of 7.24 eV are HSE06's by our DFT code for the crystal's own cell, whose atoms were relaxed likewise, but on a k-mesh and with its symmetry kept. That hardly changed the gap.", "At each structure's end our DFT code searched for a lower electronic state, with the net spin free. The atoms were held in that search, so it can miss a state that is lower only once they have moved. For the states that count it found none more than 0.03 eV lower.", "With r²SCAN, VASP also relaxed the states that are stable or nearly so in a larger supercell, of 252 atoms whose images lie 14.5 Å apart, and corrected them likewise. That changed their energies by −0.03 eV at 0 and −0.01 eV at −1. HSE06 wasn't run in that cell, and its energies at those charges are given the same changes. Any other charge takes the change of the nearest one that was repeated without a trapped carrier. Where its own hole is spread and not trapped, that state takes the change of the one without it.", "As the Fermi level rises through the gap, the defect's charge goes from +1 to −1. (+1/−1) lies 0.38 eV above the valence-band top and 6.87 eV below the conduction-band bottom. It takes more than one electron at once, but there the charge 0 lies 0.09 eV higher, so near that a negative U isn't shown.", "Counting from the valence-band top, the study from r²SCAN's energies, in the same gap, has (0/−1) at 0.88 eV. That study's energy at a charge of 0 isn't plain r²SCAN's, whose self-interaction tends to spread a carrier. The trapped hole's energy is taken from its orbital, as calculated in the same structure without that carrier.", "The defect's own relaxation in HSE06 gained 0.06 eV at +1, 0.01 eV at 0 and 0.01 eV at −1. With self-interaction taken out, the study in r²SCAN traps a hole 0.88 eV from the valence-band top, at a charge of 0. Methods can differ by half an eV or more on such a carrier, even on one structure.", "The following capture's numbers are only for information, and aren't settled, since one of its two states isn't counted as stable. At a charge of 0 the defect can capture an electron from the conduction-band bottom, which frees 6.96 eV. The atoms then move, by 2.1 amu^½ Å in mass-weighted distance, and give 1.09 eV to phonons, so the emission peaks at 5.87 eV. Of that relaxation, 0.35 eV is the correction for the cell's size, mostly for the ions' polarisation beyond it. The motion and its forces are only those within the cell. By the forces that set off that motion, the phonons' mean energy is 75 meV, and so the Huang–Rhys factor is 15. That makes the band 0.67 eV wide at half its height in the cold, and 0.71 eV at 300 K. The two states' parabolas cross 7.9 eV up, which is the classical barrier to capture without light. Any error in HSE06's gap passes into these energies. This capture is at the level (0/−1), 0.29 eV above the valence-band top and 6.96 eV below the conduction-band bottom. That isn't among the levels above, since the state at a charge of 0 misses being stable by 0.09 eV where it comes nearest.", "No starting structure put a second hole into the first one's distortion, so a state with two may lie lower than any here, which would deepen its level or add one.", "HSE06 often makes so wide a gap too narrow, by a few tenths of an eV or, in the widest, by over 2 eV, so levels may lie further from one edge or both than is given, and one just inside the true gap may be missed.", "This Er has no valence electron left to give once the defect's charge is −1, so at +1 the further holes are on the host's atoms."], "on DD-RSH-CAM": ["Our DFT code then relaxed the perfect cell and three of the defect's structures in DD-RSH-CAM, on the same lattice. The perfect cell's atoms moved by up to 0.01 Å, which gained 0.30 eV, and the defect's structures were given the same moves beforehand. The valence-band top and the gap of 8.89 eV are DD-RSH-CAM's by our DFT code for the crystal's own cell, whose atoms were relaxed likewise, but on a k-mesh and with its symmetry kept. That narrowed the gap by 0.03 eV. DD-RSH-CAM's share of exact exchange falls from 100% at short range to 27% at long range, which is the inverse of the crystal's electronic permittivity, and is half way between at 0.3 Å. Where a band edge is made of d levels whose shell isn't full, DD-RSH-CAM's gap can be far too wide: by 1 to 3 eV in the monoxides from MnO to NiO (Liu et al., 2020, J. Phys.: Condens. Matter 32, 015502). In our tests it is 0.7 eV too wide in TiO₂, whose shell is empty, and in LiCoO₂, whose cobalt has no moment, it is 6.5 eV where HSE06 gives 4.2.", "At each structure's end our DFT code searched for a lower electronic state, with the net spin free. The atoms were held in that search, so it can miss a state that is lower only once they have moved. For the states that count it found none more than 0.03 eV lower.", "With r²SCAN, VASP also relaxed the states that are stable or nearly so in a larger supercell, of 252 atoms whose images lie 14.5 Å apart, and corrected them likewise. That changed their energies by −0.03 eV at 0 and −0.01 eV at −1. DD-RSH-CAM wasn't run in that cell, and its energies at those charges are given the same changes. Any other charge takes the change of the nearest one that was repeated without a trapped carrier. Where its own hole is spread and not trapped, that state takes the change of the one without it.", "As the Fermi level rises through the gap, the defect's charge goes from +1 to 0, then −1. (+1/0) lies 1.36 eV above the valence-band top and 7.53 eV below the conduction-band bottom. (0/−1) lies 1.48 eV above the valence-band top and 7.41 eV below the conduction-band bottom.", "Counting from the valence-band top, the study from r²SCAN's energies, in HSE06's gap of 7.2 eV, has (0/−1) at 0.88 eV. That puts (0/−1) 6.36 eV below HSE06's conduction-band bottom. That study's energy at a charge of 0 isn't plain r²SCAN's, whose self-interaction tends to spread a carrier. The trapped hole's energy is taken from its orbital, as calculated in the same structure without that carrier.", "At a charge of −1, it has 8 O at 2.23 to 2.37 Å, where Hf had 8 O at 2.13 to 2.26 Å. At a charge of 0, with one unpaired electron and 84% of the atoms' spin on one O, it has 8 O at 2.15 to 2.39 Å, where Hf had 8 O at 2.13 to 2.26 Å. At a charge of +1, it has 8 O at 2.13 to 2.48 Å, where Hf had 8 O at 2.13 to 2.26 Å, and one O atom has moved 0.9 Å off its site, and two O have formed a bond of 1.43 Å.", "The defect's own relaxation in DD-RSH-CAM gained 0.12 eV at +1, 0.05 eV at 0 and 0.02 eV at −1. With self-interaction taken out, the study in r²SCAN traps a hole 0.88 eV from the valence-band top, at a charge of 0. Methods can differ by half an eV or more on such a carrier, even on one structure.", "At a charge of 0 the defect can capture an electron from the conduction-band bottom, which frees 7.41 eV. The atoms then move, by 2.5 amu^½ Å in mass-weighted distance, and give 1.46 eV to phonons, so the emission peaks at 5.95 eV. Of that relaxation, 0.36 eV is the correction for the cell's size, mostly for the ions' polarisation beyond it. The motion and its forces are only those within the cell. By the forces that set off that motion, the phonons' mean energy is 77 meV, and so the Huang–Rhys factor is 19. That makes the band 0.79 eV wide at half its height in the cold, and 0.83 eV at 300 K. The two states' parabolas cross 6.1 eV up, which is the classical barrier to capture without light. Any error in DD-RSH-CAM's gap passes into these energies. Stiff modes rule the phonons' mean energy, so the Huang–Rhys factor is a lower bound. This isn't the light of a transition within Er's own d or f shells, which wasn't calculated. This hybrid's light, as it's calculated here, wasn't checked against measurement.", "No starting structure put a second hole into the first one's distortion, so a state with two may lie lower than any here, which would deepen its level or add one.", "The charge 0 is stable by only 0.06 eV, which is within this method's error, so it may not be stable at all. In the study in r²SCAN, the last hole at a charge of +1 is bound hardly more deeply, if at all, than one that traps itself in the perfect crystal, which gains 0.36 eV with its self-interaction avoided. So it may belong or pass to the host, and that charge may not be stable.", "The search can miss holes that are trapped on separate anions, and the hybrid was given a further start for them only where its notes say so, on one choice of atoms. So a state with several holes may lie lower than any here, by some tenths of an eV or more, which would move or add levels on the valence band's side.", "This Er has no valence electron left to give once the defect's charge is −1, so at +1 the further holes are on the host's atoms."]}, "run_times": ["HSE06 single point, with a search for lower states, in our DFT code, 2 runs (96 atoms): 351 to 658 s each on 8 vCPUs (AMD EPYC, Intel Xeon).", "HSE06 relaxation, with a search for lower states, in our DFT code, 4 runs (96 atoms): 410 to 1,524 s each on 8 vCPUs (AMD EPYC, Intel Xeon).", "HSE06 band edges of the host in our DFT code (12 atoms): 18 s on 16 vCPUs (AMD EPYC).", "HSE06 relaxation of the host's own cell in our DFT code (12 atoms): 39 s on 8 vCPUs (AMD EPYC).", "HSE06 band edges of the host in our DFT code (12 atoms): 88 s on 8 vCPUs (Intel Xeon).", "DD-RSH-CAM single point, with a search for lower states, in our DFT code, 2 runs (96 atoms): 642 to 839 s each on 8 vCPUs (AMD EPYC, Intel Xeon).", "DD-RSH-CAM relaxation, with a search for lower states, in our DFT code, 4 runs (96 atoms): 620 to 3,233 s each on 8 vCPUs (AMD EPYC, Intel Xeon).", "DD-RSH-CAM band edges of the host in our DFT code (12 atoms): 33 s on 16 vCPUs (AMD EPYC).", "DD-RSH-CAM relaxation of the host's own cell in our DFT code (12 atoms): 637 s on 8 vCPUs (Intel Xeon).", "DD-RSH-CAM band edges of the host in our DFT code (12 atoms): 148 s on 8 vCPUs (Intel Xeon).", "HSE06 single point of a reference in our DFT code, 2 runs (2 atoms): 30 to 61 s each on 8 vCPUs (AMD EPYC).", "r²SCAN single point, with a search for lower states, in our DFT code, 3 runs (96 atoms): 57 to 83 s each on 8 vCPUs (AMD EPYC).", "r²SCAN single point of a reference in our DFT code, 2 runs (2 atoms): 5 to 7 s each on 8 vCPUs (AMD EPYC)."]}